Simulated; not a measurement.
{"subject": "A step of wet etching: the Si–C bond of SiF₃–C≡CH, attacked in water by water, with 3 further water molecules", "context": "The cluster is a free molecule that stands for one site of a low-k film, as made or after a plasma, with no lattice to hold it. The etchant is met in rinses and every aqueous bath. Clusters and etchants are crossed systematically, so this needn't be a workable etch, and one step's rate isn't a film's etch rate.", "cluster_smiles": "C#[C:2][Si:1](F)(F)F", "etchant_smiles": "[OH2:3]", "numbered_atoms": "1 is the centre, 2 leaves it, and 3 or an atom like it attacks. Protons on N, O, S and halogens are free to move, so the names are of the starting forms.", "total_charge": 0, "method": {"search": "A learned potential (OrbMol-v2), with a correction for the solvent that we fitted to DFT, searched at random for the complexes, intermediates and saddles, with protons passing directly or by way of the other molecules. It kept only paths on which the named etchant breaks the named bond, though a water may bind the centre too, and which leave the cluster's other bonds whole. So an attack by another of the molecules, on another bond or on a capping group may be faster. Most of that search ran on a quicker network that we taught to copy the potential, which then refined the lowest. All structures are closed shells, so no path by way of radicals, or of the solid's own electrons and holes, was searched.", "structures_and_vibrations": "B3LYP-D4 in PySCF, in a C-PCM continuum of water with SMD's radii (but at least 2 Å for metals), then converged the lowest candidates, followed each saddle downhill to both its ends by relaxations in short steps, and gave the vibrations, by differences of its forces. Its basis is def2-SVP on H to F, and def2-TZVP on heavier atoms without the main groups' f functions, with diffuse functions on N, chalcogens and halogens. Every structure, vibration and energy here is from DFT or beyond. ", "energies": "Final energies are single points by PySCF, in the def2-TZVPD basis with density fitting, in SMD's continuum of water at 25 °C, with SMD18's radii for Br and I and at least 2 Å for each metal. Elements past Kr have def2's scalar-relativistic core potentials, and there is no other relativity, no spin–orbit coupling and no counterpoise correction. The second continuum is C-PCM, with 1.2 times the van der Waals radii (1.32 Å for H, and at least 2.4 Å for metals) and no surface tensions. The values in a vacuum are on the same structures. There most ions with two or more negative charges don't bind their last electrons, which only the basis holds in. CCSD(T) is a composite estimate of its basis limit in a vacuum, with ωB97M-V's solvation energy added: Hartree–Fock in quadruple zeta, MP2's correlation extrapolated from triple and quadruple zeta (both by PySCF), and Psi4's DLPNO-CCSD(T) less its local MP2 in triple zeta, with its normal cut-offs, but for a tight one on pairs and looser ones on triples. The bases are jun-cc-pV(n+d)Z for H, B to F and Al to Cl, cc-pwCVnZ for the d block, and aug-cc-pwCVnZ less its highest diffuse shell for the heavier p block, with core potentials from Cu on. The d block's outer cores and the heavier p block's d shells are correlated, and other cores are frozen. On 14 small reactions of ours, the local approximation was 0.014 eV (0.6% of their mean size) from canonical CCSD(T) on average, and at most 0.04 eV (3%), and bound every complex a little too weakly.", "charges_and_bond_orders": "Charges, Wiberg's bond orders (both in intrinsic atomic orbitals) and frontier levels are ωB97M-V's in SMD. Atoms are numbered by their lines in that point's own structure, and angles are in degrees.", "free_energies": "A free energy adds to each method's energy the zero-point and thermal terms of a rigid rotor and harmonic oscillator, with Grimme's free-rotor entropy for soft modes, at 1 mol/L. Each state is the lowest arrangement that was found for it, with no symmetry number or entropy of conformers, so values are for one bond. Changes of conformer and of hydrogen bonds, the moves of protons away from an intermediate's centre or within the reactants' and products' complexes, and a metal's uptake of water are all taken to be fast.", "barriers_and_rates": "The barrier is the largest rise in free energy along the path, from the separate reactants, their complex, or any intermediate that is reached before that rise's top. B3LYP-D4, with estimated thermal terms, judges which minima off the path are so reached. But where such a minimum seemed deep enough to raise the barrier, and its way in lay within about 30 kJ/mol of that top, ωB97M-V at 25 °C settles it for all methods. Every method's barrier is along the path that is lowest by ωB97M-V, which needn't be its own lowest. Rates are Eyring's, with no tunnelling or recrossing. The continuum is that of pure water at 25 °C at every temperature, which is a rough stand-in for a hot or concentrated bath, and its own entropy is counted in the energy. Bringing molecules together costs a gas's entropy here, so a barrier from the separate reactants probably grows too fast with temperature, by roughly 15 kJ/mol in 100 K, and these rates give no reliable activation energy."}, "known_errors": "These calculations missed their check against measurements, in every method. On 31 measured rates of molecules in water, ωB97M-V's barriers are 13 kJ/mol (17%) off on average, which is over a hundredfold in rate. It orders 49 of 53 clearly different pairs of molecules' rates rightly, but its differences are about as far off as the measured ones are large. Against 19 etch rates of Si, Ge and their compounds, each taken as one site's barrier, it's 27 kJ/mol (30%) off, and orders only 16 of 21 clear pairs rightly, so it doesn't predict selectivities. Its 22 activation energies are 30 kJ/mol (51%) too low on average. No molecule tested an oxidation, fluoride's attack on Si, or any bond of Si or Ge but Si–O, and nothing tested HfO₂, ZrO₂, a low-k film or any III–V compound but AlN. In our own tests, three new searches in place of the one, with an earlier and less thorough way of following them up, moved 102 barriers by 4 kJ/mol (6%) on average, 13 of them by over 10, and by at most 26. Converging and vibrating the structures again in a triple-zeta basis on every atom moved 21 smaller cases' barriers by 1.2 kJ/mol (1.4%) on average, and by at most 4. The forces leave out the grid's response. Adding it, on a finer grid, moved 34 structures' free energies by 0.3 kJ/mol on average (0.4% of a typical barrier), and by at most 3.", "separate_reactants": {"about": "The zero of every level is the cluster alone at 1 mol/L, and the etchant together with its waters at 13.8 mol/L, which is pure water's 55.3 shared among such clusters, each in the continuum.", "cluster": {"centre": "Si3", "centre's_charge": 2.06, "centre's_neighbours": [{"atoms": "Si3–C2", "group": "C(C), which leaves", "length_ang": 1.778, "bond_order": 0.79, "charge": -0.56}, {"atoms": "Si3–F4", "group": "F", "length_ang": 1.586, "bond_order": 0.67, "charge": -0.56, "hydrogen_bonds_accepted": 0, "angle_from_the_leaving_atom": 112}, {"atoms": "Si3–F5", "group": "F", "length_ang": 1.586, "bond_order": 0.67, "charge": -0.56, "hydrogen_bonds_accepted": 0, "angle_from_the_leaving_atom": 112}, {"atoms": "Si3–F6", "group": "F", "length_ang": 1.586, "bond_order": 0.67, "charge": -0.56, "hydrogen_bonds_accepted": 0, "angle_from_the_leaving_atom": 112}], "highest_filled_eV": -11.396, "lowest_empty_eV": 0.87}, "etchant_with_its_waters": {"molecules": "4 H₂O", "highest_filled_eV": -11.552}}, "mechanism": "associative: the centre takes a new group, and the bond breaks afterwards", "lowest_path_found": [{"point": "the reactants' complex", "molecules": "SiC₂HF₃ + 4 H₂O", "free_energy_at_25_C_kJ_per_mol": {"ωB97M-V": 21.3, "PBE0-D3(BJ)": 20.5, "r²SCAN-D4": 18.8, "LC-ωPBE-D3(BJ)": 20.8, "CCSD(T)": 24.2, "ωB97M-V in C-PCM": 31.1}, "energy_without_thermal_terms_by_ωB97M-V_kJ_per_mol": -19.5, "centre": "Si3", "centre's_charge": 2.05, "centre's_neighbours": [{"atoms": "Si3–C2", "group": "C(C), which leaves", "length_ang": 1.779, "bond_order": 0.79, "charge": -0.56}, {"atoms": "Si3–F4", "group": "F", "length_ang": 1.586, "bond_order": 0.67, "charge": -0.56, "hydrogen_bonds_accepted": 0, "angle_from_the_leaving_atom": 112}, {"atoms": "Si3–F5", "group": "F", "length_ang": 1.585, "bond_order": 0.67, "charge": -0.56, "hydrogen_bonds_accepted": 0, "angle_from_the_leaving_atom": 112}, {"atoms": "Si3–F6", "group": "F", "length_ang": 1.587, "bond_order": 0.67, "charge": -0.56, "hydrogen_bonds_accepted": 0, "angle_from_the_leaving_atom": 112}]}, {"point": "held point 1", "what": "No lower saddle was found for this part, in which Si3–O10 forms. In its place this is the structure relaxed with Si3–O10 held apart, from which DFT falls to the bonded side when it's let go.", "force_left_on_that_bond_eV_per_ang": 0.05, "free_energy_at_25_C_kJ_per_mol": {"ωB97M-V": 17.9, "PBE0-D3(BJ)": 18.7, "r²SCAN-D4": 16.1, "LC-ωPBE-D3(BJ)": 18.6, "CCSD(T)": 20.6, "ωB97M-V in C-PCM": 24.6}, "energy_without_thermal_terms_by_ωB97M-V_kJ_per_mol": -20.1, "note": "By ωB97M-V, with the thermal terms, it lies under a neighbouring minimum, and so is no barrier from that side.", "centre": "Si3", "centre's_charge": 2.04, "centre's_neighbours": [{"atoms": "Si3–C2", "group": "C(C), which leaves", "length_ang": 1.779, "bond_order": 0.79, "charge": -0.56}, {"atoms": "Si3–F4", "group": "F", "length_ang": 1.586, "bond_order": 0.67, "charge": -0.56, "hydrogen_bonds_accepted": 0, "angle_from_the_leaving_atom": 113}, {"atoms": "Si3–F5", "group": "F", "length_ang": 1.586, "bond_order": 0.67, "charge": -0.56, "hydrogen_bonds_accepted": 0, "angle_from_the_leaving_atom": 113}, {"atoms": "Si3–F6", "group": "F", "length_ang": 1.59, "bond_order": 0.66, "charge": -0.56, "hydrogen_bonds_accepted": 0, "angle_from_the_leaving_atom": 111}, {"atoms": "Si3–O10", "group": "OH₂", "length_ang": 3.368, "bond_order": 0, "charge": -0.78, "hydrogen_bonds_accepted": 1, "angle_from_the_leaving_atom": 75}], "other_imaginary_modes_counted_as_real_per_cm": ["9i"]}, {"point": "intermediate 1", "what": "an adduct", "molecules": "SiC₂H₃OF₃ + 3 H₂O", "free_energy_at_25_C_kJ_per_mol": {"ωB97M-V": 4.2, "PBE0-D3(BJ)": 3.0, "r²SCAN-D4": -1.3, "LC-ωPBE-D3(BJ)": -0.9, "CCSD(T)": 13.1, "ωB97M-V in C-PCM": 12.5}, "energy_without_thermal_terms_by_ωB97M-V_kJ_per_mol": -43.9, "centre": "Si3", "centre's_charge": 1.95, "centre's_neighbours": [{"atoms": "Si3–C2", "group": "C(C), which leaves", "length_ang": 1.836, "bond_order": 0.73, "charge": -0.49}, {"atoms": "Si3–F4", "group": "F", "length_ang": 1.687, "bond_order": 0.51, "charge": -0.64, "hydrogen_bonds_accepted": 0, "angle_from_the_leaving_atom": 92}, {"atoms": "Si3–F5", "group": "F", "length_ang": 1.686, "bond_order": 0.51, "charge": -0.64, "hydrogen_bonds_accepted": 0, "angle_from_the_leaving_atom": 92}, {"atoms": "Si3–F6", "group": "F", "length_ang": 1.635, "bond_order": 0.61, "charge": -0.59, "hydrogen_bonds_accepted": 0, "angle_from_the_leaving_atom": 119}, {"atoms": "Si3–O10", "group": "OH₂", "length_ang": 1.722, "bond_order": 0.58, "charge": -0.72, "hydrogen_bonds_accepted": 0, "angle_from_the_leaving_atom": 122}]}, {"point": "saddle 1", "what": "Between the two ends of its descents, H12 moves from O10 to O7.", "unstable_mode_per_cm": "475i", "that_mode_mostly_changes": ["O7–H12", "O10–H12"], "free_energy_at_25_C_kJ_per_mol": {"ωB97M-V": 3.4, "PBE0-D3(BJ)": 0.4, "r²SCAN-D4": -4.9, "LC-ωPBE-D3(BJ)": -3.0, "CCSD(T)": 14.6, "ωB97M-V in C-PCM": 12.9}, "energy_without_thermal_terms_by_ωB97M-V_kJ_per_mol": -40.6, "note": "By ωB97M-V, with the thermal terms, it lies under a neighbouring minimum, and so is no barrier from that side.", "centre": "Si3", "centre's_charge": 1.94, "centre's_neighbours": [{"atoms": "Si3–C2", "group": "C(C), which leaves", "length_ang": 1.84, "bond_order": 0.72, "charge": -0.49}, {"atoms": "Si3–F4", "group": "F", "length_ang": 1.697, "bond_order": 0.5, "charge": -0.65, "hydrogen_bonds_accepted": 0, "angle_from_the_leaving_atom": 92}, {"atoms": "Si3–F5", "group": "F", "length_ang": 1.694, "bond_order": 0.5, "charge": -0.65, "hydrogen_bonds_accepted": 0, "angle_from_the_leaving_atom": 92}, {"atoms": "Si3–F6", "group": "F", "length_ang": 1.639, "bond_order": 0.6, "charge": -0.6, "hydrogen_bonds_accepted": 0, "angle_from_the_leaving_atom": 118}, {"atoms": "Si3–O10", "group": "OH₂", "length_ang": 1.699, "bond_order": 0.62, "charge": -0.78, "hydrogen_bonds_accepted": 0, "angle_from_the_leaving_atom": 122}], "other_changing_bonds": [{"atoms": "O7–H12", "length_ang": 1.209, "bond_order": 0.41}, {"atoms": "O10–H12", "length_ang": 1.201, "bond_order": 0.41}]}, {"point": "intermediate 2", "what": "an adduct", "molecules": "SiC₂H₂OF₃⁻ + H₃O⁺ + 2 H₂O", "free_energy_at_25_C_kJ_per_mol": {"ωB97M-V": -0.7, "PBE0-D3(BJ)": -3.1, "r²SCAN-D4": -6.7, "LC-ωPBE-D3(BJ)": -5.4, "CCSD(T)": 12.6, "ωB97M-V in C-PCM": 15.1}, "energy_without_thermal_terms_by_ωB97M-V_kJ_per_mol": -55.5, "centre": "Si3", "centre's_charge": 1.93, "centre's_neighbours": [{"atoms": "Si3–C2", "group": "C(C), which leaves", "length_ang": 1.846, "bond_order": 0.71, "charge": -0.48}, {"atoms": "Si3–F4", "group": "F", "length_ang": 1.718, "bond_order": 0.47, "charge": -0.62, "hydrogen_bonds_accepted": 1, "angle_from_the_leaving_atom": 91}, {"atoms": "Si3–F5", "group": "F", "length_ang": 1.701, "bond_order": 0.5, "charge": -0.65, "hydrogen_bonds_accepted": 0, "angle_from_the_leaving_atom": 92}, {"atoms": "Si3–F6", "group": "F", "length_ang": 1.638, "bond_order": 0.61, "charge": -0.6, "hydrogen_bonds_accepted": 0, "angle_from_the_leaving_atom": 119}, {"atoms": "Si3–O7", "group": "OH", "length_ang": 1.685, "bond_order": 0.67, "charge": -0.86, "hydrogen_bonds_accepted": 1, "angle_from_the_leaving_atom": 121}]}, {"point": "saddle 2", "what": "Between the two ends of its descents, Si3–C2 breaks, H18 moves from O10 to C2 and H19 moves from O8 to O10.", "unstable_mode_per_cm": "1055i", "that_mode_mostly_changes": ["C2–H18", "O10–H18"], "free_energy_at_25_C_kJ_per_mol": {"ωB97M-V": 77.4, "PBE0-D3(BJ)": 70.2, "r²SCAN-D4": 56.0, "LC-ωPBE-D3(BJ)": 78.7, "CCSD(T)": 93.6, "ωB97M-V in C-PCM": 88.1}, "energy_without_thermal_terms_by_ωB97M-V_kJ_per_mol": 43.4, "centre": "Si3", "centre's_charge": 2.0, "centre's_neighbours": [{"atoms": "Si3–C2", "group": "CH(C), which leaves", "length_ang": 2.221, "bond_order": 0.34, "charge": -0.49}, {"atoms": "Si3–F4", "group": "F", "length_ang": 1.656, "bond_order": 0.56, "charge": -0.63, "hydrogen_bonds_accepted": 0, "angle_from_the_leaving_atom": 178}, {"atoms": "Si3–F5", "group": "F", "length_ang": 1.624, "bond_order": 0.6, "charge": -0.59, "hydrogen_bonds_accepted": 0, "angle_from_the_leaving_atom": 85}, {"atoms": "Si3–F6", "group": "F", "length_ang": 1.619, "bond_order": 0.61, "charge": -0.59, "hydrogen_bonds_accepted": 0, "angle_from_the_leaving_atom": 86}, {"atoms": "Si3–O9", "group": "OH", "length_ang": 1.624, "bond_order": 0.79, "charge": -0.92, "hydrogen_bonds_accepted": 0, "angle_from_the_leaving_atom": 88}], "other_changing_bonds": [{"atoms": "C2–H18", "length_ang": 1.345, "bond_order": 0.44}, {"atoms": "O10–H18", "length_ang": 1.245, "bond_order": 0.38}]}, {"point": "the products' complex", "molecules": "SiH₃O₂F₃ + C₂H₂ + 2 H₂O", "free_energy_at_25_C_kJ_per_mol": {"ωB97M-V": -53.8, "PBE0-D3(BJ)": -42.8, "r²SCAN-D4": -51.6, "LC-ωPBE-D3(BJ)": -54.4, "CCSD(T)": -46.2, "ωB97M-V in C-PCM": -40.1}, "energy_without_thermal_terms_by_ωB97M-V_kJ_per_mol": -97.6, "centre": "Si3", "centre's_charge": 2.05, "centre's_neighbours": [{"atoms": "Si3–C2", "group": "CH(C), which leaves", "length_ang": 4.322, "bond_order": 0, "charge": -0.24}, {"atoms": "Si3–F4", "group": "F", "length_ang": 1.62, "bond_order": 0.61, "charge": -0.59, "hydrogen_bonds_accepted": 0}, {"atoms": "Si3–F5", "group": "F", "length_ang": 1.619, "bond_order": 0.61, "charge": -0.59, "hydrogen_bonds_accepted": 0}, {"atoms": "Si3–F6", "group": "F", "length_ang": 1.663, "bond_order": 0.56, "charge": -0.62, "hydrogen_bonds_accepted": 0}, {"atoms": "Si3–O8", "group": "OH", "length_ang": 1.647, "bond_order": 0.73, "charge": -0.89, "hydrogen_bonds_accepted": 1}, {"atoms": "Si3–O10", "group": "OH₂", "length_ang": 1.885, "bond_order": 0.4, "charge": -0.7, "hydrogen_bonds_accepted": 0}]}], "barrier": {"at_25_C_kJ_per_mol": {"ωB97M-V": 78.1, "PBE0-D3(BJ)": 73.3, "r²SCAN-D4": 62.7, "LC-ωPBE-D3(BJ)": 84.1, "CCSD(T)": 93.6, "ωB97M-V in C-PCM": 88.1}, "range_over_the_methods_kJ_per_mol": 30.9, "that_range_as_percent_of_ωB97M-V's_barrier": 40, "by_ωB97M-V_it_runs": "from intermediate 2 to saddle 2", "its_parts_by_ωB97M-V_kJ_per_mol": {"energy_in_a_vacuum": 95.9, "the_continuum": 2.9, "zero_point_energy": -18.4, "thermal_enthalpy": 1.6, "minus_T_times_entropy": -4.0}, "the_same_rise_by_the_structures'_B3LYP-D4_kJ_per_mol": 86.2}, "rates": [{"celsius": 25, "barrier_by_ωB97M-V_kJ_per_mol": 78.1, "log10_of_the_rate_per_second_in_pure_water": {"ωB97M-V": -0.9, "PBE0-D3(BJ)": 0.0, "r²SCAN-D4": 1.8, "LC-ωPBE-D3(BJ)": -1.9, "CCSD(T)": -3.6, "ωB97M-V in C-PCM": -2.6}}, {"celsius": 80, "barrier_by_ωB97M-V_kJ_per_mol": 85.8, "log10_of_the_rate_per_second_in_pure_water": {"ωB97M-V": 0.2, "PBE0-D3(BJ)": 1.2, "r²SCAN-D4": 3.3, "LC-ωPBE-D3(BJ)": 0.0, "CCSD(T)": -2.2, "ωB97M-V in C-PCM": -1.4}}, {"celsius": 160, "barrier_by_ωB97M-V_kJ_per_mol": 98.2, "log10_of_the_rate_per_second_in_pure_water": {"ωB97M-V": 1.1, "PBE0-D3(BJ)": 2.0, "r²SCAN-D4": 3.7, "LC-ωPBE-D3(BJ)": 1.0, "CCSD(T)": -0.8, "ωB97M-V in C-PCM": -0.2}}], "other_minima": [{"point": "intermediate 3", "what": "an adduct", "molecules": "SiC₂H₅O₂F₃ + 2 H₂O", "free_energy_at_25_C_kJ_per_mol": {"ωB97M-V": -0.2, "PBE0-D3(BJ)": 8.0, "r²SCAN-D4": 1.8, "LC-ωPBE-D3(BJ)": -3.1, "CCSD(T)": 13.8, "ωB97M-V in C-PCM": 12.1}, "energy_without_thermal_terms_by_ωB97M-V_kJ_per_mol": -57.6, "centre": "Si3", "centre's_charge": 1.87, "centre's_neighbours": [{"atoms": "Si3–C2", "group": "C(C), which leaves", "length_ang": 1.88, "bond_order": 0.68, "charge": -0.46}, {"atoms": "Si3–F4", "group": "F", "length_ang": 1.674, "bond_order": 0.53, "charge": -0.63, "hydrogen_bonds_accepted": 0, "angle_from_the_leaving_atom": 94}, {"atoms": "Si3–F5", "group": "F", "length_ang": 1.682, "bond_order": 0.53, "charge": -0.63, "hydrogen_bonds_accepted": 0, "angle_from_the_leaving_atom": 170}, {"atoms": "Si3–F6", "group": "F", "length_ang": 1.673, "bond_order": 0.53, "charge": -0.63, "hydrogen_bonds_accepted": 0, "angle_from_the_leaving_atom": 95}, {"atoms": "Si3–O8", "group": "OH₂", "length_ang": 1.932, "bond_order": 0.38, "charge": -0.69, "hydrogen_bonds_accepted": 0, "angle_from_the_leaving_atom": 88}, {"atoms": "Si3–O9", "group": "OH₂", "length_ang": 1.913, "bond_order": 0.39, "charge": -0.7, "hydrogen_bonds_accepted": 0, "angle_from_the_leaving_atom": 88}]}], "net_reaction": {"about": "That bond's reaction with the neutral reagent, between separate molecules in the continuum with no explicit water, each at 1 mol/L but for water, which is pure. Against eight measured equilibria, ωB97M-V's net reactions are 28 kJ/mol (109%) too favourable for the four in which HF replaces a borate's OH, and 6 (47%) off on average for the rest.", "smiles": "C#C[Si](F)(F)F + O >> C#C + O[Si](F)(F)F", "free_energy_at_25_C_kJ_per_mol": {"ωB97M-V": -74.2, "PBE0-D3(BJ)": -67.5, "r²SCAN-D4": -72.8, "LC-ωPBE-D3(BJ)": -72.9, "CCSD(T)": -73.4, "ωB97M-V in C-PCM": -79.1}, "energy_without_thermal_terms_by_ωB97M-V_kJ_per_mol": -66.1}, "other_saddles_or_held_points": {"about": "These are the structures' own B3LYP-D4 energies, with no thermal terms, above the reactants' complex. None is on the paths above.", "list": [{"between": ["intermediate 3", "intermediate 1"], "is_a_saddle": true, "energy_kJ_per_mol": 23.2, "changing_bonds_ang": ["Si–O 2.92"]}, {"between": ["the reactants' complex", "intermediate 3"], "is_a_saddle": true, "energy_kJ_per_mol": 23.6, "changing_bonds_ang": ["Si–O 1.96", "Si–O 2.93"]}, {"between": ["the products' complex", "intermediate 1"], "is_a_saddle": true, "energy_kJ_per_mol": 83.5, "changing_bonds_ang": ["C–Si 2.12", "C–H 1.29", "O–H 1.32"]}, {"between": ["the products' complex", "intermediate 3"], "is_a_saddle": true, "energy_kJ_per_mol": 85.8, "changing_bonds_ang": ["C–Si 2.07", "C–H 1.27", "O–H 1.35"]}]}, "starts_in_the_search": 8110, "series": ["SiF₃ bound to an organic group, in which what changes is the group that leaves", "SiF₃–C≡CH with each etchant"], "structures_ang": {"the separate cluster": ["C 0.933 1.415 1.035", "C 0.363 0.547 0.400", "Si -0.474 -0.719 -0.526", "F -0.299 -2.152 0.132", "F -2.034 -0.447 -0.627", "F 0.070 -0.829 -2.012", "H 1.440 2.184 1.599"], "the reactants' complex": ["C -3.010 0.194 -0.929", "C -1.926 -0.040 -1.430", "Si -0.343 -0.386 -2.163", "F 0.569 0.908 -2.264", "F 0.473 -1.470 -1.344", "F -0.494 -0.947 -3.640", "O -0.265 1.802 1.075", "O 2.323 1.104 0.491", "O -0.790 -0.769 1.893", "O 1.894 -1.343 1.675", "H -3.972 0.402 -0.483", "H -0.560 0.896 1.344", "H -0.858 2.057 0.352", "H 2.461 1.075 -0.468", "H 1.397 1.435 0.608", "H 0.142 -1.090 1.805", "H -1.291 -1.252 1.219", "H 2.136 -0.512 1.195", "H 2.114 -2.062 1.063"], "held point 1": ["C 1.541 1.308 0.688", "C 1.263 0.374 1.417", "Si 0.882 -0.986 2.498", "F -0.528 -0.834 3.208", "F 0.899 -2.387 1.754", "F 1.953 -1.095 3.667", "O -1.752 1.627 -0.502", "O 0.190 1.268 -2.424", "O 0.490 -1.366 -1.674", "O -1.530 -1.036 0.147", "H 1.787 2.136 0.040", "H -1.696 -0.077 -0.029", "H -1.367 2.170 0.203", "H -0.160 1.291 -3.327", "H 0.356 0.311 -2.234", "H -0.222 -1.337 -0.988", "H 1.313 -1.477 -1.174", "H -1.056 1.594 -1.206", "H -2.363 -1.484 -0.064"], "intermediate 1": ["C 4.203 -0.684 0.525", "C 3.023 -0.808 0.801", "Si 1.247 -1.001 1.223", "F 1.235 0.425 2.126", "F 1.095 -2.380 0.265", "F 0.840 -1.862 2.552", "O -1.226 -1.193 -1.705", "O -1.178 1.980 0.487", "O -2.756 1.018 -1.671", "O -0.010 -0.313 0.269", "H 5.248 -0.574 0.280", "H -0.489 -0.774 -0.560", "H -1.763 -1.976 -1.508", "H -0.604 2.755 0.367", "H -1.639 2.131 1.328", "H -2.263 1.482 -0.960", "H -2.694 1.600 -2.445", "H -1.867 -0.436 -1.807", "H -0.402 0.610 0.434"], "saddle 1": ["C 4.125 -0.788 0.422", "C 2.949 -0.981 0.680", "Si 1.175 -1.271 1.071", "F 1.181 -0.048 2.248", "F 1.049 -2.473 -0.115", "F 0.801 -2.373 2.225", "O -1.340 -0.917 -1.719", "O -1.120 1.952 0.751", "O -2.518 1.410 -1.623", "O -0.075 -0.443 0.270", "H 5.166 -0.619 0.195", "H -0.656 -0.744 -0.737", "H -0.770 -0.975 -2.505", "H -0.498 2.698 0.717", "H -1.617 2.074 1.576", "H -3.476 1.391 -1.475", "H -2.126 1.706 -0.769", "H -1.860 -0.050 -1.794", "H -0.389 0.452 0.582"], "intermediate 2": ["C -1.420 -2.349 0.828", "C -0.463 -1.654 1.128", "Si 0.986 -0.611 1.595", "F 1.658 -0.812 0.027", "F 0.380 -0.393 3.170", "F 2.320 -1.329 2.219", "O 0.976 1.053 1.327", "O -0.066 1.909 -0.889", "O 1.504 0.515 -2.354", "O -2.270 0.595 -0.721", "H -2.263 -2.969 0.568", "H -0.970 1.422 -0.878", "H 0.667 1.573 2.086", "H 0.366 1.664 0.000", "H 0.514 1.425 -1.586", "H 1.077 0.002 -3.059", "H 1.656 -0.121 -1.622", "H -2.016 -0.229 -0.265", "H -2.634 0.309 -1.575"], "saddle 2": ["C -1.878 -0.332 -1.643", "C -0.716 -0.494 -1.272", "Si 0.323 -2.135 -0.197", "F 1.119 -3.386 0.542", "F 1.570 -1.814 -1.187", "F -0.789 -3.107 -0.858", "O -1.217 1.048 1.563", "O 1.128 2.342 0.915", "O 0.071 -1.326 1.189", "O 1.334 1.084 -1.344", "H -2.901 -0.210 -1.969", "H -1.917 1.217 0.911", "H -1.643 1.135 2.431", "H 0.290 1.945 1.253", "H 1.808 2.096 1.561", "H 2.145 0.547 -1.366", "H -0.433 -0.479 1.225", "H 0.376 0.291 -1.299", "H 1.330 1.580 -0.453"], "the products' complex": ["C 0.303 -2.758 -0.053", "C 0.706 -2.360 -1.125", "Si -1.809 0.677 0.645", "F -2.488 2.010 1.265", "F -1.389 -0.504 1.670", "F -3.281 -0.026 0.324", "O 1.306 1.287 -1.881", "O -1.292 0.691 -0.919", "O 1.934 0.017 0.720", "O -0.163 1.454 1.134", "H -0.060 -3.117 0.897", "H 1.648 -0.879 0.456", "H 1.063 -2.005 -2.078", "H 0.381 1.107 -1.613", "H -1.912 0.327 -1.569", "H 1.819 0.961 -1.122", "H 2.530 -0.106 1.477", "H 0.679 0.890 1.006", "H 0.023 2.335 0.764"], "intermediate 3": ["C 0.689 1.568 -1.899", "C 0.055 0.562 -1.625", "Si -0.932 -0.989 -1.232", "F -2.341 -0.418 -1.932", "F -1.712 -2.339 -0.601", "F -0.443 -1.823 -2.598", "O -0.022 1.770 1.531", "O -1.468 -0.154 0.425", "O 0.608 -1.658 -0.316", "O 2.006 -0.077 1.168", "H 1.248 2.456 -2.144", "H 0.045 2.561 0.971", "H -0.314 2.088 2.401", "H -0.932 0.586 0.840", "H -1.743 -0.760 1.134", "H 1.166 -1.043 0.281", "H 0.454 -2.482 0.176", "H 2.260 -0.492 2.008", "H 1.377 0.641 1.409"]}, "run_times": ["search by a learned potential (OrbMol-v2) plus a model of solvation, 2 runs (12 to 19 atoms): 287 to 1,180 s each on 16 vCPUs (AMD EPYC, Intel Xeon).", "convergence of saddles, with the descents to their ends, by B3LYP-D4 in C-PCM water, in PySCF, 6 runs (19 atoms): 333 to 1,062 s each on 8 vCPUs (AMD EPYC).", "relaxation of the lowest candidates by B3LYP-D4 in C-PCM water, in PySCF, 6 runs (19 atoms): 128 to 369 s each on 8 vCPUs (AMD EPYC, Intel Xeon).", "vibrations by B3LYP-D4 in C-PCM water, in PySCF, 9 runs (19 atoms): 212 to 480 s each on 16 vCPUs (AMD EPYC, Intel Xeon).", "def2-TZVPD single points in PySCF, in four functionals in SMD water, and in ωB97M-V also in C-PCM and a vacuum, 16 runs (3 to 19 atoms): 18 to 888 s each on 4 vCPUs (AMD EPYC, Intel Xeon).", "search by a learned potential (OrbMol-v2) plus a model of solvation, 4 runs (3 to 7 atoms): 10 to 93 s each on 4 vCPUs (AMD EPYC).", "relaxation of the lowest candidates by B3LYP-D4 in C-PCM water, in PySCF, 5 runs (3 to 12 atoms): 16 to 133 s each on 4 vCPUs (AMD EPYC).", "vibrations by B3LYP-D4 in C-PCM water, in PySCF, 5 runs (3 to 12 atoms): 7 to 235 s each on 4 vCPUs (AMD EPYC, Intel Xeon)."]}